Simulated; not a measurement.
{"material": "amorphous Fe₆₉Ni₂₁Zr₁₀", "nominal_atomic_percent": {"Fe": 69.0, "Ni": 21.0, "Zr": 10.0}, "how_its_cells_were_made": "The learned potential PET-OMat-S 1.0 cooled 4 melts of about 100 atoms (starting temperature 1700 to 1900 K) at 13 to 45 K/ps, with its pressure corrected to DFT's, to 45% of their starting temperature, and then to 300 K in a few ps. VASP, in r²SCAN at one k-point, with collinear spin from a ferromagnetic start, then relaxed each glass's atoms and volume at 0 K. So fast a quench leaves more disorder than a real glass has, and the composition may really crystallise or unmix.", "cell": "Number 1 of 3. One cell's values scatter about the glass's.", "atoms_in_the_cell": {"Fe": 69, "Ni": 21, "Zr": 10}, "structure": {"method": "A learned potential's quench, relaxed in r²SCAN by VASP.", "cubic_cell_side_angstrom": 10.86, "positions_angstrom": {"Fe": [[0.18, 3.2, 1.02], [0.84, 1.43, 2.6], [6.98, 8.46, 5.98], [1.85, 9.74, 8.39], [8.55, 7.46, 2.16], [2.74, 4.25, 5.02], [4.93, 4.62, 4.03], [9.39, 1.14, 7.0], [8.0, 8.73, 8.58], [3.56, 5.06, 8.49], [7.96, 10.37, 2.02], [8.97, 9.7, 6.36], [1.1, 1.68, 8.07], [5.12, 1.42, 6.83], [7.5, 10.43, 10.42], [3.95, 2.1, 4.75], [2.76, 0.47, 6.4], [7.24, 10.84, 7.77], [10.28, 4.54, 5.01], [1.47, 4.45, 7.16], [1.12, 6.48, 5.34], [4.08, 10.33, 4.31], [9.9, 0.42, 4.31], [0.43, 10.61, 6.48], [7.09, 3.84, 10.08], [10.29, 2.71, 9.68], [0.68, 4.98, 9.44], [6.5, 8.82, 3.34], [2.48, 3.3, 9.8], [9.55, 1.06, 1.01], [0.35, 6.82, 3.09], [8.48, 3.21, 1.11], [10.35, 5.78, 7.12], [5.47, 6.14, 10.07], [6.55, 7.93, 1.03], [2.62, 9.73, 1.74], [4.12, 7.84, 0.35], [10.56, 7.14, 0.72], [3.51, 9.89, 10.1], [10.09, 3.33, 7.28], [7.28, 5.45, 1.18], [7.28, 2.53, 7.48], [10.16, 7.2, 9.22], [2.33, 8.31, 3.82], [6.41, 6.49, 3.4], [5.93, 7.28, 7.93], [1.62, 6.87, 7.75], [3.13, 2.84, 7.09], [8.77, 2.49, 5.21], [9.51, 5.09, 0.03], [10.66, 8.24, 7.1], [0.08, 8.83, 4.82], [8.83, 4.76, 8.68], [2.25, 8.84, 6.15], [5.69, 0.82, 9.37], [3.67, 7.62, 8.83], [3.35, 1.04, 8.74], [8.12, 4.57, 6.27], [2.07, 7.51, 1.49], [9.89, 2.85, 3.14], [2.8, 5.96, 3.25], [8.23, 6.81, 7.38], [7.87, 4.43, 3.66], [6.14, 3.5, 2.17], [7.8, 6.76, 10.0], [1.68, 10.65, 4.23], [4.8, 5.81, 1.74], [5.2, 3.92, 6.46], [1.18, 5.3, 1.08]], "Ni": [[4.13, 1.67, 0.14], [4.94, 3.93, 0.16], [7.84, 1.75, 2.97], [4.88, 8.29, 5.03], [6.4, 6.05, 5.7], [3.18, 5.55, 10.83], [5.43, 1.41, 2.99], [4.95, 3.04, 8.81], [0.85, 9.21, 10.66], [5.8, 8.91, 9.73], [6.44, 2.85, 4.84], [6.73, 1.59, 0.71], [0.98, 4.32, 3.28], [4.39, 8.02, 2.67], [9.07, 8.85, 0.13], [1.71, 7.18, 10.02], [8.64, 9.31, 4.0], [6.45, 5.01, 8.09], [8.19, 1.72, 9.53], [3.15, 0.95, 2.56], [9.71, 5.16, 2.37]], "Zr": [[1.58, 0.92, 0.04], [9.02, 6.88, 4.82], [10.79, 9.53, 2.18], [4.69, 9.7, 7.36], [3.14, 3.41, 2.07], [0.91, 2.26, 5.26], [10.03, 10.49, 9.07], [5.18, 10.36, 1.34], [6.86, 0.29, 4.98], [3.81, 6.42, 6.13]]}}, "density": {"method": "The volume that VASP's r²SCAN gave after the learned potential's quench.", "known_error": "Against 31 measured amorphous metals it was 3% high on average, and its root-mean-square error in a change was 9%.", "g_per_cm3": 7.78}}